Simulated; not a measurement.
{"formula": "Zr3GeO8", "space_group": "I-42m", "property": "Seebeck coefficient against doping and temperature", "of": {"carriers": "holes"}, "method": {"name": "Boltzmann equation at a constant relaxation time, on HSE06's bands with spin–orbit coupling, as our own script fitted them to its levels and r²SCAN's", "program": "The DFT code and BoltzTraP2 26.3.1", "known_error": "In our only tests with gaps over 1 eV in r²SCAN, on three oxides and TiCoSb, whose gaps reach 2.2 eV, it fell short of all 14 measured coefficients, typically by a third."}, "notes": ["BoltzTraP2 interpolated the bands from 139 k-points that symmetry leaves distinct, and misses further points near the edges by about 1 meV.", "Each mass is that of one parabolic band with as many holes and the same conductivity or Seebeck coefficient.", "The values without an axis are for grains of all orientations side by side.", "While one sign of carrier conducts, the coefficient depends on how the relaxation time changes with energy, and not on its length. The second set of values has scattering in proportion to the density of states, which in doped crystals missed measurements by more, nearly always falling short, and sometimes had the wrong sign.", "Doping only moves the Fermi level in the static crystal's bands, which is crude at 10²¹ per cm³. Phonon drag and polarons are left out, and whether the crystal can be so doped or so heated isn't calculated.", "The remaining notes are on the crystal's structure and ground state.", "The gap in r²SCAN is typically 20 to 30% too narrow, by our tests."], "caution": "Some of these results are doubtful; see the notes after them.", "values": {"net_doping_per_cm3": [1e+18, 1e+19, 1e+20, 1e+21], "seebeck_coefficient_microvolt_per_K": {"300 K": [681, 483, 293, 148], "600 K": [805, 607, 410, 224], "900 K": [850, 652, 454, 259]}, "seebeck_coefficient_with_scattering_by_density_of_states_microvolt_per_K": {"300 K": [583, 386, 197, 52], "600 K": [708, 510, 314, 141], "900 K": [783, 585, 388, 202]}, "seebeck_coefficient_by_axis_microvolt_per_K": {"a": {"300 K": [671, 473, 282, 134], "600 K": [794, 596, 399, 215], "900 K": [846, 647, 449, 255]}, "c": {"300 K": [700, 502, 313, 168], "600 K": [822, 624, 426, 236], "900 K": [857, 659, 461, 263]}}, "conductivity_over_relaxation_time_1e18_per_ohm_m_s": {"300 K": [0.011, 0.11, 1.1, 9.8], "600 K": [0.0089, 0.089, 0.88, 8.3], "900 K": [0.0073, 0.073, 0.72, 6.9]}, "conductivity_over_relaxation_time_by_axis_1e18_per_ohm_m_s": {"a": {"300 K": [0.011, 0.11, 1.1, 9.0], "600 K": [0.0079, 0.079, 0.78, 7.2], "900 K": [0.0063, 0.063, 0.62, 5.9]}, "c": {"300 K": [0.012, 0.12, 1.2, 11], "600 K": [0.011, 0.11, 1.1, 10], "900 K": [0.0093, 0.093, 0.93, 9.0]}}, "fermi_level_below_the_valence_band_top_eV": {"300 K": [-0.13, -0.07, -0.01, 0.08], "600 K": [-0.34, -0.22, -0.1, 0.03], "900 K": [-0.58, -0.4, -0.22, -0.03]}, "conductivity_mass_in_electron_masses": {"300 K": [2.5, 2.5, 2.5, 2.9], "600 K": [3.2, 3.2, 3.2, 3.4], "900 K": [3.9, 3.9, 3.9, 4.1]}, "seebeck_mass_in_electron_masses": {"300 K": [4.3, 4.3, 4.5, 6.0], "600 K": [5.6, 5.6, 5.6, 5.9], "900 K": [5.3, 5.3, 5.3, 5.2]}, "highest_power_factor_over_relaxation_time_1e10_W_per_m_K2_s": {"300 K": 21, "600 K": 41, "900 K": 46}, "doping_at_that_power_factor_per_cm3": {"300 K": 1e+21, "600 K": 1e+21, "900 K": 1e+21}, "seebeck_coefficient_at_that_power_factor_microvolt_per_K": {"300 K": 148, "600 K": 224, "900 K": 259}, "gap_of_these_bands_eV": 5.72}, "structure": {"cell": {"a": 5.015, "c": 10.493}, "sites": [["Zr", "2a", 0, 0, 0], ["Zr", "4d", 0, 0.5, 0.25], ["Ge", "2b", 0, 0, 0.5], ["O", "8i", 0.1961, 0.1961, 0.1598], ["O", "8i", 0.2132, 0.2132, 0.4113]], "relaxed_in": "r²SCAN", "starting_structure": "a measured one from the Crystallography Open Database"}, "ground_state": {"method": "r²SCAN", "program": "dft", "energy_above_hull_meV_per_atom": 2, "magnetic_order": "none"}, "notes_on_the_results": {"notes": ["The bands are r²SCAN's, corrected by a fit to HSE06's own levels at 60 k-points. Near the edges the fit misses a point that is left out of it by about 3 meV, on average.", "The bands have a gap of 5.72 eV, against a gap of 4.60 eV in r²SCAN with spin–orbit coupling.", "Within 0.3 eV of their top, the valence bands have maxima at the zone-boundary point k = (0, 0, 1) (one valley, shared by 2 bands) and at Γ (one valley, 0.26 eV lower). Here k is in the reciprocal axes of the conventional cell. Valleys with a barrier of under 15 meV between them count as one.", "The highest power factor is sought among the dopings of 10¹⁷ to 10²¹ per cm³ that give the coefficient the carriers' own sign, and leave the Fermi level within 0.5 eV of the gap. At 300, 600 and 900 K it is still rising at one of those limits."]}, "run_times": {"this_property": ["r²SCAN+SOC single point with band energies, 3 runs (12 atoms, 75 k-points): from 15 s (bands at 38 k-points) to 25 s (bands at 71 k-points) on 16 vCPUs (AMD EPYC), summing to 64 s.", "r²SCAN+SOC single point with band energies, 2 runs (12 atoms, 75 k-points): 18 s (bands at 4 k-points) and 27 s (bands at 8 k-points) on 4 vCPUs (AMD EPYC).", "Gaussian-process model of a hybrid's correction to the bands, 4 runs: 1 to 4 s each on 4 vCPUs (AMD EPYC), summing to 10 s.", "HSE06+SOC single point with band energies, 3 runs (12 atoms, 32 k-points, light settings): from 5.6 min (bands at 20 k-points) to 9.3 min (bands at 16 k-points) on 16 vCPUs, summing to 21 min.", "BoltzTraP2, band interpolation and Boltzmann transport (12 atoms, 24 bands, 139 irreducible k-points): 12 s on 4 vCPUs (AMD EPYC).", "BoltzTraP2, band interpolation and search for valleys (12 atoms, 24 bands, 139 irreducible k-points): 3 s on 4 vCPUs (AMD EPYC).", "Together these used 5.9 vCPU-hours."]}}